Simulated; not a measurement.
{"formula": "SrO", "space_group": "Fm-3m", "property": "the elastic constants, and the bulk, shear and Young's moduli", "method": {"name": "small strains, starting from the crystal as relaxed in revPBE+D3", "program": "our DFT code", "run_in": "revPBE+D3", "as_run": ["Our DFT code strained the relaxed crystal, in revPBE+D3."], "in_general": "The cell is strained slightly along each independent direction, its atoms are relaxed, and the elastic constants are read from the stresses, in the ground state's own method and magnetic order. The moduli are Hill's means for a dense polycrystal at 0 K. They say how a perfect crystal gives at first, and nothing of when it yields or breaks. Our DFT code, VASP or ABINIT gives the forces and stresses, and our own scripts fit the constants to them. Outside our DFT code they also relax the atoms, and they correct VASP's stress for its cutoff."}, "notes": ["Our DFT code strained the relaxed crystal, in revPBE+D3."], "structure": {"cell": {"a": 5.155}, "sites": [["Sr", "4a", 0, 0, 0], ["O", "4b", 0.5, 0.5, 0.5]], "relaxed_in": "revPBE+D3", "starting_structure": "a measured one from the Crystallography Open Database"}, "values": {"bulk_modulus_in_GPa": 87, "shear_modulus_in_GPa": 58, "Young's_modulus_in_GPa": 142}, "notes_on_the_results": {"notes": ["Elastic constants in GPa (atoms relaxed under strains of about 1%): C₁₁ = 176, C₁₂ = 43.1, C₄₄ = 52.7.", "A polycrystal, by Hill's mean: bulk modulus 87.3 GPa, shear modulus 57.8 GPa, Young's modulus 142 GPa, Poisson's ratio 0.23."]}, "run_times": {"this_calculation": ["Our DFT code, revPBE+D3 relaxation in a fixed cell for the elastic constants, 2 runs (2 atoms, 8×8×8 k-mesh, 1 step): 1 to 2 s each on 4 vCPUs (Intel Xeon)."]}}